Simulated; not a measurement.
{"material": "Si₀.₅₉₃₇₅Ge₀.₄₀₆₂₅/Si on Si(001)", "family": "junctions of silicon, germanium and tin", "design": {"substrate": "Si", "face": "001", "first": "Si0.59375Ge0.40625", "second": "Si"}, "junction": "Si₀.₅₉₃₇₅Ge₀.₄₀₆₂₅/Si on Si(001)", "substrate": "Si", "face": "001", "method": "VASP. Each layer is strained to the substrate's lattice and relaxed in r²SCAN+rVV10. Its band edges are HSE06's, plus the shift that spin–orbit coupling gives the valence edge in r²SCAN. A superlattice of the two, relaxed in r²SCAN, lines them up. An alloy's conduction edge is the centre of its lowest unfolded valley. Its valence edge comes from the centre of its cell's three top levels, split again by the standard three-band formula, with its parents' calculated splitting under this strain and the cell's own strength of spin–orbit coupling.", "check_against_measurements": {"summary": "Against 19 measured junctions on (001), the barrier for holes missed by 0.10 eV on average, which passed narrowly. Most were measured by only one laboratory each, 17 have pure silicon as one side, and only three differ in tin, by up to 10%. The four barriers for electrons all join silicon to alloys with at most 35% germanium, so those in germanium-rich or tin alloys are unchecked, as are junctions of germanium with its tin alloys, the (110) face and the gaps.", "properties": {"barrier for holes": {"bar": "met", "least_change_taken_as_resolved": "0.2 eV"}, "barrier for electrons": {"bar": "missed, with only four measured junctions against the six needed, though those were 0.05 eV off on average", "least_change_taken_as_resolved": "0.2 eV"}}}, "limits": "The atoms are at rest and the interfaces abrupt. Each layer is taken as coherent and uniform, whether or not it could be grown so. This method's gaps are mostly too small, by up to about 0.3 eV in cubic III–V compounds, 0.5 in cubic II–VI ones and 0.9 in ZnO, so it can close a narrow gap that is really open. Against the centre of the top levels in cells of 256 atoms, in r²SCAN without spin–orbit coupling, an alloy's valence edge was mostly within 0.04 eV, but up to 0.12 too low in alloys of very unlike anions, whose highest, partly localised level lay up to 0.18 above it. The small cell also mixes the valleys, so the conduction edge can lie 0.3 eV above the cell's lowest level, and is then uncertain by about 0.1.", "definition": "A barrier is the step in energy that a carrier meets in passing from the first layer into the second, as the mean of the superlattice's two interfaces. For electrons it is the second layer's conduction edge less the first's, and for holes the first layer's valence edge less the second's.", "barriers_eV": {"HSE06": {"electrons": -0.137, "holes": 0.392}, "HSE06 with spin–orbit coupling": {"electrons": -0.137, "holes": 0.429}}, "alignment_as_calculated": "of type II, with electrons in the second layer and holes in the first, whose edges lie 0.69 eV apart, though its smaller barrier is near enough to zero for the method's error to change the type", "first_layer": {"material": "Si0.59375Ge0.40625", "cell": "one special quasirandom structure of 32 atoms", "unstrained_a_by_Vegards_law_A": 5.521, "mean_strain_in_plane_percent": -1.61, "strain_along_growth_axis_percent": 0.97, "mean_tensile_stress_in_plane_GPa": -2.6, "mean_bond_lengths_A": {"Ge–Ge": 2.417, "Si–Ge": 2.381, "Si–Si": 2.343}, "band_gap_eV": {"HSE06": 0.883, "HSE06 with spin–orbit coupling": 0.831}, "HSE06_valleys_above_conduction_edge_eV": {"Δ": [0.0, 0.0, 0.21], "X": [0.14, 0.13, 0.3], "L": [0.71, 0.7, 0.72, 0.7], "Γ": [2.03]}, "splitting_of_top_two_valence_bands_from_its_parents_under_this_strain_eV": 0.078, "small_cells_own_highest_level_above_the_valence_edge_eV": 0.005, "structure_before_relaxing": {"cell_A": [[7.682, 0.0, 0.0], [0.0, 7.682, 0.0], [0.0, 0.0, 11.212]], "symbols": ["Ge", "Si", "Si", "Si", "Ge", "Ge", "Si", "Si", "Ge", "Si", "Si", "Si", "Si", "Si", "Si", "Ge", "Ge", "Si", "Ge", "Si", "Si", "Ge", "Ge", "Ge", "Si", "Si", "Si", "Ge", "Si", "Ge", "Ge", "Si"], "positions_A": [[0.0, 0.0, 0.701], [1.92, 0.0, 2.102], [1.92, 1.92, 3.504], [0.0, 1.92, 4.905], [0.0, 0.0, 6.307], [1.92, 0.0, 7.708], [1.92, 1.92, 9.11], [0.0, 1.92, 10.511], [0.0, 3.841, 0.701], [1.92, 3.841, 2.102], [1.92, 5.762, 3.504], [0.0, 5.762, 4.905], [0.0, 3.841, 6.307], [1.92, 3.841, 7.708], [1.92, 5.762, 9.11], [0.0, 5.762, 10.511], [3.841, 0.0, 0.701], [5.762, 0.0, 2.102], [5.762, 1.92, 3.504], [3.841, 1.92, 4.905], [3.841, 0.0, 6.307], [5.762, 0.0, 7.708], [5.762, 1.92, 9.11], [3.841, 1.92, 10.511], [3.841, 3.841, 0.701], [5.762, 3.841, 2.102], [5.762, 5.762, 3.504], [3.841, 5.762, 4.905], [3.841, 3.841, 6.307], [5.762, 3.841, 7.708], [5.762, 5.762, 9.11], [3.841, 5.762, 10.511]]}, "structure_after_relaxing": {"cell_A": [[7.682, 0.0, 0.0], [0.0, 7.682, 0.0], [0.0, 0.0, 11.149]], "symbols": ["Ge", "Si", "Si", "Si", "Ge", "Ge", "Si", "Si", "Ge", "Si", "Si", "Si", "Si", "Si", "Si", "Ge", "Ge", "Si", "Ge", "Si", "Si", "Ge", "Ge", "Ge", "Si", "Si", "Si", "Ge", "Si", "Ge", "Ge", "Si"], "positions_A": [[0.014, 0.027, 0.723], [1.917, 0.003, 2.146], [1.931, 1.929, 3.489], [0.032, 1.952, 4.861], [0.014, -0.008, 6.217], [1.946, -0.0, 7.685], [1.9, 1.952, 9.054], [0.029, 1.926, 10.448], [0.01, 3.816, 0.728], [1.944, 3.839, 2.12], [1.901, 5.755, 3.468], [0.009, 5.729, 4.84], [0.038, 3.848, 6.24], [1.918, 3.84, 7.656], [1.952, 5.729, 9.048], [0.033, 5.758, 10.441], [3.827, -0.031, 0.729], [5.766, -0.02, 2.115], [5.751, 1.931, 3.496], [3.809, 1.925, 4.889], [3.826, 0.025, 6.242], [5.736, 0.004, 7.631], [5.784, 1.929, 9.075], [3.81, 1.953, 10.476], [3.83, 3.869, 0.733], [5.737, 3.861, 2.09], [5.782, 5.75, 3.474], [3.834, 5.758, 4.868], [3.805, 3.818, 6.262], [5.765, 3.837, 7.603], [5.727, 5.752, 9.068], [3.807, 5.729, 10.469]]}}, "second_layer": {"material": "Si", "cell": "four atoms", "unstrained_a_by_Vegards_law_A": 5.432, "mean_strain_in_plane_percent": 0.0, "strain_along_growth_axis_percent": 0.0, "mean_tensile_stress_in_plane_GPa": 0.0, "mean_bond_lengths_A": {"Si–Si": 2.352}, "band_gap_eV": {"HSE06": 1.138, "HSE06 with spin–orbit coupling": 1.123}, "HSE06_valleys_above_conduction_edge_eV": {"Δ": [-0.0, -0.0, 0.0], "X": [0.15, 0.15, 0.15], "L": [1.1, 1.1, 1.1, 1.1], "Γ": [2.18]}, "r2SCAN_splitting_of_top_two_valence_bands_eV": 0.0, "structure_before_relaxing": {"cell_A": [[3.841, 0.0, 0.0], [0.0, 3.841, 0.0], [0.0, 0.0, 5.432]], "symbols": ["Si", "Si", "Si", "Si"], "positions_A": [[0.0, 0.0, 0.679], [1.92, 0.0, 2.037], [1.92, 1.92, 3.395], [0.0, 1.92, 4.753]]}, "structure_after_relaxing": {"cell_A": [[3.841, 0.0, 0.0], [0.0, 3.841, 0.0], [0.0, 0.0, 5.432]], "symbols": ["Si", "Si", "Si", "Si"], "positions_A": [[0.0, 0.0, 0.679], [1.92, 0.0, 2.037], [1.92, 1.92, 3.395], [0.0, 1.92, 4.753]]}}, "superlattice_before_relaxing": {"cell_A": [[7.682, 0.0, 0.0], [0.0, 7.682, 0.0], [0.0, 0.0, 33.019]], "symbols": ["Ge", "Si", "Si", "Si", "Ge", "Ge", "Si", "Si", "Ge", "Si", "Si", "Si", "Si", "Si", "Si", "Ge", "Ge", "Si", "Ge", "Si", "Si", "Ge", "Ge", "Ge", "Si", "Si", "Si", "Ge", "Si", "Ge", "Ge", "Si", "Ge", "Si", "Si", "Si", "Ge", "Si", "Si", "Si", "Ge", "Si", "Ge", "Si", "Si", "Si", "Si", "Ge", "Si", "Si", "Si", "Si", "Si", "Si", "Si", "Si", "Si", "Si", "Si", "Si", "Si", "Si", "Si", "Si", "Si", "Si", "Si", "Si", "Si", "Si", "Si", "Si", "Si", "Si", "Si", "Si", "Si", "Si", "Si", "Si", "Si", "Si", "Si", "Si", "Si", "Si", "Si", "Si", "Si", "Si", "Si", "Si", "Si", "Si", "Si", "Si"], "positions_A": [[0.014, 0.027, 0.723], [1.917, 0.003, 2.146], [1.931, 1.929, 3.489], [0.032, 1.952, 4.861], [0.014, 7.674, 6.217], [1.946, 7.682, 7.685], [1.9, 1.952, 9.054], [0.029, 1.926, 10.448], [0.01, 3.816, 0.728], [1.944, 3.839, 2.12], [1.901, 5.755, 3.468], [0.009, 5.729, 4.84], [0.038, 3.848, 6.24], [1.918, 3.84, 7.656], [1.952, 5.729, 9.048], [0.033, 5.758, 10.441], [3.827, 7.651, 0.729], [5.766, 7.662, 2.115], [5.751, 1.931, 3.496], [3.809, 1.925, 4.889], [3.826, 0.025, 6.242], [5.736, 0.004, 7.631], [5.784, 1.929, 9.075], [3.81, 1.953, 10.476], [3.83, 3.869, 0.733], [5.737, 3.861, 2.09], [5.782, 5.75, 3.474], [3.834, 5.758, 4.868], [3.805, 3.818, 6.262], [5.765, 3.837, 7.603], [5.727, 5.752, 9.068], [3.807, 5.729, 10.469], [0.014, 0.027, 11.872], [1.917, 0.003, 13.295], [1.931, 1.929, 14.638], [0.032, 1.952, 16.01], [0.01, 3.816, 11.877], [1.944, 3.839, 13.269], [1.901, 5.755, 14.617], [0.009, 5.729, 15.989], [3.827, 7.651, 11.878], [5.766, 7.662, 13.264], [5.751, 1.931, 14.645], [3.809, 1.925, 16.038], [3.83, 3.869, 11.882], [5.737, 3.861, 13.239], [5.782, 5.75, 14.623], [3.834, 5.758, 16.017], [0.0, 0.0, 17.402], [1.92, 0.0, 18.76], [1.92, 1.92, 20.118], [0.0, 1.92, 21.476], [0.0, 0.0, 22.834], [1.92, 0.0, 24.192], [1.92, 1.92, 25.55], [0.0, 1.92, 26.908], [0.0, 0.0, 28.266], [1.92, 0.0, 29.624], [1.92, 1.92, 30.982], [0.0, 1.92, 32.34], [0.0, 3.841, 17.402], [1.92, 3.841, 18.76], [1.92, 5.762, 20.118], [0.0, 5.762, 21.476], [0.0, 3.841, 22.834], [1.92, 3.841, 24.192], [1.92, 5.762, 25.55], [0.0, 5.762, 26.908], [0.0, 3.841, 28.266], [1.92, 3.841, 29.624], [1.92, 5.762, 30.982], [0.0, 5.762, 32.34], [3.841, 0.0, 17.402], [5.762, 0.0, 18.76], [5.762, 1.92, 20.118], [3.841, 1.92, 21.476], [3.841, 0.0, 22.834], [5.762, 0.0, 24.192], [5.762, 1.92, 25.55], [3.841, 1.92, 26.908], [3.841, 0.0, 28.266], [5.762, 0.0, 29.624], [5.762, 1.92, 30.982], [3.841, 1.92, 32.34], [3.841, 3.841, 17.402], [5.762, 3.841, 18.76], [5.762, 5.762, 20.118], [3.841, 5.762, 21.476], [3.841, 3.841, 22.834], [5.762, 3.841, 24.192], [5.762, 5.762, 25.55], [3.841, 5.762, 26.908], [3.841, 3.841, 28.266], [5.762, 3.841, 29.624], [5.762, 5.762, 30.982], [3.841, 5.762, 32.34]]}, "superlattice_after_relaxing": {"cell_A": [[7.682, 0.0, 0.0], [0.0, 7.682, 0.0], [0.0, 0.0, 33.019]], "symbols": ["Ge", "Si", "Si", "Si", "Ge", "Ge", "Si", "Si", "Ge", "Si", "Si", "Si", "Si", "Si", "Si", "Ge", "Ge", "Si", "Ge", "Si", "Si", "Ge", "Ge", "Ge", "Si", "Si", "Si", "Ge", "Si", "Ge", "Ge", "Si", "Ge", "Si", "Si", "Si", "Ge", "Si", "Si", "Si", "Ge", "Si", "Ge", "Si", "Si", "Si", "Si", "Ge", "Si", "Si", "Si", "Si", "Si", "Si", "Si", "Si", "Si", "Si", "Si", "Si", "Si", "Si", "Si", "Si", "Si", "Si", "Si", "Si", "Si", "Si", "Si", "Si", "Si", "Si", "Si", "Si", "Si", "Si", "Si", "Si", "Si", "Si", "Si", "Si", "Si", "Si", "Si", "Si", "Si", "Si", "Si", "Si", "Si", "Si", "Si", "Si"], "positions_A": [[0.0, 0.001, 0.716], [1.916, 0.004, 2.129], [1.925, 1.929, 3.475], [0.036, 1.954, 4.861], [0.015, 7.672, 6.213], [1.946, 7.682, 7.685], [1.901, 1.954, 9.056], [0.032, 1.927, 10.453], [0.002, 3.84, 0.71], [1.946, 3.837, 2.098], [1.906, 5.753, 3.452], [0.013, 5.726, 4.829], [0.04, 3.85, 6.237], [1.918, 3.841, 7.655], [1.953, 5.727, 9.051], [0.035, 5.757, 10.447], [3.842, 7.678, 0.727], [5.766, 7.662, 2.128], [5.756, 1.934, 3.498], [3.804, 1.926, 4.879], [3.824, 0.026, 6.237], [5.734, 0.004, 7.63], [5.784, 1.93, 9.079], [3.809, 1.957, 10.484], [3.839, 3.844, 0.71], [5.736, 3.86, 2.087], [5.777, 5.747, 3.474], [3.829, 5.757, 4.866], [3.802, 3.816, 6.258], [5.765, 3.837, 7.601], [5.725, 5.752, 9.073], [3.805, 5.726, 10.478], [0.02, 0.028, 11.877], [1.918, 0.004, 13.31], [1.93, 1.925, 14.664], [0.02, 1.925, 16.029], [0.013, 3.815, 11.888], [1.94, 3.839, 13.294], [1.894, 5.759, 14.642], [-0.003, 5.758, 16.017], [3.822, 7.652, 11.884], [5.765, 7.663, 13.258], [5.752, 1.922, 14.646], [3.82, 1.92, 16.05], [3.827, 3.87, 11.901], [5.742, 3.862, 13.252], [5.788, 5.761, 14.623], [3.845, 5.764, 16.016], [0.002, -0.001, 17.38], [1.913, -0.002, 18.756], [1.915, 1.92, 20.115], [0.0, 1.921, 21.479], [-0.0, -0.001, 22.833], [1.921, -0.001, 24.189], [1.92, 1.92, 25.548], [-0.0, 1.918, 26.908], [-0.0, 0.001, 28.273], [1.926, 0.001, 29.627], [1.927, 1.923, 30.988], [-0.002, 1.92, 32.326], [0.001, 3.843, 17.388], [1.916, 3.843, 18.758], [1.918, 5.762, 20.117], [-0.002, 5.761, 21.474], [-0.0, 3.842, 22.834], [1.921, 3.842, 24.19], [1.921, 5.762, 25.549], [0.0, 5.763, 26.91], [0.0, 3.84, 28.265], [1.922, 3.839, 29.622], [1.925, 5.759, 30.981], [0.003, 5.762, 32.327], [3.839, 0.018, 17.413], [5.769, 0.004, 18.752], [5.768, 1.92, 20.117], [3.841, 1.92, 21.469], [3.842, 0.0, 22.829], [5.761, -0.0, 24.19], [5.762, 1.92, 25.549], [3.841, 1.92, 26.906], [3.841, -0.0, 28.264], [5.756, -0.001, 29.629], [5.755, 1.923, 30.984], [3.844, 1.941, 32.355], [3.84, 3.824, 17.411], [5.766, 3.837, 18.754], [5.764, 5.762, 20.108], [3.843, 5.762, 21.47], [3.842, 3.841, 22.829], [5.761, 3.841, 24.191], [5.762, 5.762, 25.55], [3.841, 5.761, 26.906], [3.841, 3.841, 28.263], [5.761, 3.841, 29.622], [5.758, 5.758, 30.987], [3.838, 5.74, 32.347]]}, "run_times": ["r²SCAN+rVV10 relaxation of a strained layer in VASP, 2 runs (4 to 32 atoms): 43 to 846 s each on 16 vCPUs (AMD EPYC, Intel Xeon).", "r²SCAN and HSE06 levels of a strained layer in VASP, 2 runs (4 to 32 atoms): 32 to 1,617 s each on 16 vCPUs (AMD EPYC, Intel Xeon).", "r²SCAN levels of a strained layer, without and with spin–orbit coupling, in VASP, 2 runs (4 to 32 atoms): 29 to 429 s each on 16 vCPUs (Intel Xeon).", "r²SCAN relaxation of the superlattice in VASP (96 atoms): 564 s on 60 vCPUs (AMD EPYC)."]}